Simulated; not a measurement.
{"formula": "YZnInSe3", "space_group": "Cmcm", "property": "dielectric response", "method": {"name": "r²SCAN perturbation theory for the field, and r²SCAN+rVV10 finite displacements for the vibrations, at 0 K", "program": "dft", "known_error": "In our tests against measurements, in r²SCAN, electronic permittivities of main-group and closed-shell compounds were typically 4% too high (65 crystals), and static ones from 20 to 40 were 16% off (20, mostly measured at room temperature)."}, "notes": ["The indices and the reflectance, at normal incidence, hold well below the gap and above the vibrations, and the polarisability is by Clausius and Mossotti's relation. A single permittivity is a mean over directions, and the single index and the reflectance follow from the mean electronic permittivity. The principal indices are listed lowest first, and the birefringence is their spread.", "Tensors have x along a and y in the plane of a and b, and a Born tensor is that of the atom at its site's listed position, with a row for each direction of the field. An element's sites are numbered in the structure's order.", "The listed frequencies are harmonic, at Γ and transverse, with each degenerate set given once. Stability away from Γ wasn't calculated.", "The remaining notes are on the crystal's structure and ground state.", "The gap in r²SCAN+rVV10 is typically 20 to 30% too narrow, by our tests."], "values": {"static_permittivity": 35.1, "electronic_permittivity": 7.86, "ionic_permittivity": 27.2, "refractive_index": 2.8, "principal_refractive_indices": [2.755, 2.8, 2.857], "birefringence": 0.102, "reflectance_below_the_gap": 0.225, "electronic_polarisability_Å3_per_formula_unit": 26.1, "static_permittivity_tensor": [[45.6, 0, 0], [0, 19.0, 0], [0, 0, 40.8]], "electronic_permittivity_tensor": [[8.16, 0, 0], [0, 7.84, 0], [0, 0, 7.59]], "born_charges_e": [{"site": "Y", "mean": 3.67, "tensor": [[4.14, 0, 0], [0, 2.51, 0.23], [0, -0.85, 4.37]]}, {"site": "Zn", "mean": 1.79, "tensor": [[2.07, 0, 0], [0, 1.62, 0], [0, 0, 1.68]]}, {"site": "In", "mean": 2.48, "tensor": [[2.55, 0, 0], [0, 2.81, 0], [0, 0, 2.07]]}, {"site": "Se1", "mean": -2.59, "tensor": [[-2.64, 0, 0], [0, -2.03, 0], [0, 0, -3.09]]}, {"site": "Se2", "mean": -2.68, "tensor": [[-3.06, 0, 0], [0, -2.46, 0.31], [0, 0.81, -2.52]]}], "infrared_active_frequencies_cm-1": [22, 30, 51, 69, 81, 89, 112, 137, 149, 160, 163, 164, 182, 205, 226, 234], "permittivity_that_each_adds": [7.07, 9.86, 1.9, 3.12, 0.0, 0.02, 0.24, 0.01, 2.54, 0.06, 0.09, 1.56, 0.28, 0.16, 0.33, 0.01], "other_optical_frequencies_cm-1": [26, 41, 47, 60, 75, 77, 83, 125, 125, 139, 150, 151, 158, 166, 183, 201, 228], "highest_polar_longitudinal_frequency_cm-1": 244}, "structure": {"cell": {"a": 4.067, "b": 14.257, "c": 10.819}, "sites": [["Y", "4a", 0, 0, 0], ["Zn", "4c", 0, 0.4617, 0.25], ["In", "4c", 0, 0.7504, 0.25], ["Se", "4c", 0, 0.0675, 0.25], ["Se", "8f", 0, 0.3673, 0.0628]], "relaxed_in": "r²SCAN+rVV10", "starting_structure": "a calculated one from the Open Quantum Materials Database"}, "ground_state": {"method": "r²SCAN+rVV10", "program": "dft", "energy_above_hull_meV_per_atom": 60, "magnetic_order": "none"}, "notes_on_the_results": {"notes": ["Of the 27.2 that the ions add to the mean permittivity, 9.86 comes from the vibration at 30 cm⁻¹ (kinetic energy 76% In and 16% Se), 7.07 from that at 22 cm⁻¹ (67% In, 18% Se and 11% Y) and 3.12 from that at 69 cm⁻¹ (74% In and 21% Se). The polar vibrations' mean frequency, weighted by what each adds and taken over inverse squares, is 32 cm⁻¹.", "The lowest optical vibration's kinetic energy is 67% In, 18% Se and 11% Y, and the highest one's 48% Zn, 35% Se and 17% Y.", "The structure's symmetry forbids piezoelectricity."]}, "run_times": {"this_property": ["r²SCAN+rVV10 finite-difference Γ-point phonons with their ground state (12 atoms, 81 k-points): 95 s on 16 vCPUs (AMD EPYC).", "r²SCAN DFPT permittivity and Born charges with their ground state (12 atoms, 81 k-points, further k-points of its own for the field's response): 38 s on 16 vCPUs (AMD EPYC).", "Together these used 35 vCPU-minutes."]}}